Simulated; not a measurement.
{"formula": "Fe3Co2Ga3", "space_group": "R3m", "property": "plasma frequency and Fermi velocity", "method": {"name": "r²SCAN", "program": "The DFT code and BoltzTraP2 26.3.1", "known_error": "In our tests on 28 metals, its plasma frequencies missed the measured ones by 13% in the median and were mostly too high, most of all in the magnets Fe and FeSn, at 1.7 and 2.6 times the measured."}, "notes": ["BoltzTraP2 interpolated the bands from 1513 irreducible k-points. The sums over the Fermi surface are at 300 K, without spin–orbit coupling. The plasma frequency is Drude's, unscreened. All electrons are taken to have one mean free path λ, which isn't calculated. Correlations that make electrons heavier are left out.", "These are the figures of the magnetic order that is given, and can change much with that order.", "The remaining notes are on the crystal's structure and ground state.", "r²SCAN puts the magnetic metals Cr, Fe and Co too low in energy beside many of their compounds, so one that has been made can seem unstable, most of all where that element is among its competing phases.", "r²SCAN can give a metal moments that are too large, or that the real one lacks, and can choose the wrong order."], "values": {"plasma_frequency_eV": 5.42, "rms_fermi_velocity_1e5_m_per_s": 5.36, "resistivity_times_mean_free_path_1e-16_ohm_m2": 11.6, "lowest_plasma_frequency_eV": 4.29, "highest_plasma_frequency_eV": 5.91, "resistivity_times_mean_free_path_along_best_axis_1e-16_ohm_m2": 9.68, "resistivity_times_mean_free_path_along_worst_axis_1e-16_ohm_m2": 19.6, "spin_polarisation_of_current_percent": 79}, "structure": {"cell": {"a": 4.09, "c": 20.059}, "sites": [["Fe", "3a", 0, 0, 0], ["Fe", "3a", 0, 0, 0.1249], ["Fe", "3a", 0, 0, 0.5022], ["Co", "3a", 0, 0, 0.2528], ["Co", "3a", 0, 0, 0.7484], ["Ga", "3a", 0, 0, 0.3797], ["Ga", "3a", 0, 0, 0.6262], ["Ga", "3a", 0, 0, 0.8717]], "relaxed_in": "r²SCAN", "starting_structure": "a calculated one from the Alexandria database"}, "ground_state": {"method": "r²SCAN", "program": "dft", "energy_above_hull_meV_per_atom": 120, "magnetic_order": "ferromagnetic"}, "notes_on_the_results": {"notes": ["The plasma frequency is 5.91 eV in the ab plane and 4.29 along c, with a root mean square of 5.42.", "The resistivity times λ is 9.68 × 10⁻¹⁶ Ω m² in the ab plane and 19.6 along c, with a harmonic mean of 11.6.", "The mean plasma frequency is 5.12 eV for the majority spin and 1.78 eV for the minority spin, which add in squares. In these sums the two spins have 0.16 and 0.32 states per eV and atom, with root-mean-square velocities of 8.83 and 2.14 × 10⁵ m/s. With one relaxation time, the current's spin polarisation is 79%, in favour of the majority spin."]}, "run_times": {"this_property": ["r²SCAN single point with band energies, 10 runs (8 atoms, 864 k-points, spin-polarised): from 20 s (bands at 98 k-points) to 36 s (bands at 505 k-points) on 16 vCPUs (AMD EPYC), summing to 5.2 min.", "BoltzTraP2, band interpolation and Boltzmann transport, 4 runs (8 atoms, 14 bands): from 30 s (98 irreducible k-points) to 53 s (1,513 irreducible k-points) on 4 vCPUs, summing to 2.7 min.", "Together these used 94 vCPU-minutes."]}}